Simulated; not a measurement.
{"formula": "Zr3Cu4Si4", "space_group": "Immm", "property": "Bader charges", "method": {"name": "r²SCAN, with Bader's analysis of the density", "program": "our DFT code", "known_error": "In our tests on over 100 crystals, our DFT code's and VASP's mean charges of an element differed by 0.01 e in the median, and by about 0.3 e at most, in perchlorates, where our DFT code's match a calculation with all the electrons."}, "notes": ["Sites are numbered by element in the order of the structure's list, and are given only where an element's atoms differ by 0.05 e or more.", "A Bader charge is not an oxidation state: in a salt it's usually smaller, and in an alloy it also counts how the atoms share the space.", "Our own script averages the atoms' charges, and gives any maximum of the density on a bond between two like atoms of a non-metal or metalloid to those atoms.", "Electrons between the atoms, as in an electride, count as an atom's unless the density has a maximum there.", "The remaining notes are on the crystal's structure and ground state.", "A crystal with this formula and space group has been made, but this one began from another, predicted structure, and needn't have the same arrangement of atoms."], "values": {"mean_charges_e": {"Zr": 1.62, "Cu": -0.68, "Si": -0.54}, "charges_of_unlike_sites_e": {"Cu1": -0.33, "Cu2": -1.03, "Si1": -0.64, "Si2": -0.44}, "mean_basin_volumes_Å3": {"Zr": 14.3, "Cu": 14.4, "Si": 16.6}}, "structure": {"cell": {"a": 3.701, "b": 3.84, "c": 23.479}, "sites": [["Zr", "2a", 0, 0, 0], ["Zr", "4j", 0.5, 0, 0.3549], ["Cu", "4i", 0, 0, 0.2513], ["Cu", "4j", 0.5, 0, 0.0955], ["Si", "4i", 0, 0, 0.4508], ["Si", "4j", 0.5, 0, 0.19]], "relaxed_in": "r²SCAN", "starting_structure": "a calculated one from the Alexandria database"}, "ground_state": {"method": "r²SCAN", "program": "our DFT code", "energy_above_hull_meV_per_atom": 0, "magnetic_order": "none"}, "run_times": {"this_property": ["Our DFT code, r²SCAN single point with Bader charges (11 atoms, 640 k-points): 17 s on 16 vCPUs (AMD EPYC)."]}}